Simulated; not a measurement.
{"formula": "Y2GaSn", "space_group": "P2_1/m", "property": "orbital make-up of the electronic states", "method": {"name": "r²SCAN, with Löwdin's projections of the states", "program": "our DFT code", "known_error": "In our tests on 61 crystals, our DFT code and VASP agreed within 0.05 eV on a centre and 1 point on a share nine times in ten, but another choice of orbitals often changes a share by 10 to 60% of itself, and typically moves a centre by 0.1 eV, or by 0.3 for an early metal's d and 0.7 for a metal's p."}, "notes": ["Our DFT code projects the states on free atoms' orbitals, made orthogonal by Löwdin's method, and our own script averages over energy, so counts and shares are approximate.", "A shell's centre is the mean energy of the middle 80% of its filled states, over all its element's atoms, and its marks are the means around their 10% and 90% points. Its count includes its share of the bonds, so a formally empty shell has one too.", "Energies are from the Fermi level, and states are counted down to −17 eV. A shell may have gaps between its marks, so its centre is a mean and needn't be a level. Weight in a distant band can pull a mark far out, and the centre too.", "Densities of states are of both spins, and are converged to about 5%, except beside narrow peaks and in dips. Those at the Fermi level are averaged over about 0.1 eV, so beside a steep edge they take in its tail.", "The rest of the states lies in shells that aren't named, such as most elements' outer s, or in no orbital, as between the atoms. Most metals' empty p shells aren't projected on, so their neighbours' counts and shares take in part of that weight.", "The d shell of Y is wide enough to take in part of the neighbours' states, so its weight in the filled states and at the Fermi level can be too high.", "These states are calculated without spin–orbit coupling, which would split Sn 5p."], "values": {"filled_shells": {"Y 4d": {"electrons_per_atom": 2.0, "centre_eV": -1.7, "lower_mark_eV": -5.9, "upper_mark_eV": -0.2}, "Ga 4s": {"electrons_per_atom": 1.2, "centre_eV": -6.23, "lower_mark_eV": -8.8, "upper_mark_eV": -3.1}, "Ga 4p": {"electrons_per_atom": 2.4, "centre_eV": -2.03, "lower_mark_eV": -5.9, "upper_mark_eV": -0.7}, "Sn 5s": {"electrons_per_atom": 1.3, "centre_eV": -7.62, "lower_mark_eV": -9.1, "upper_mark_eV": -4.6}, "Sn 5p": {"electrons_per_atom": 3.0, "centre_eV": -2.39, "lower_mark_eV": -5.3, "upper_mark_eV": -1.0}}, "states_at_the_fermi_level_per_eV_per_atom": 0.65, "mean_states_per_eV_per_atom_in_ranges_from_the_fermi_level": {"−1.5 to 0 eV": 0.67, "−0.3 to 0 eV": 0.72, "0 to 0.3 eV": 0.54, "0 to 1.5 eV": 0.5}, "shares_at_the_fermi_level_percent": {"Y 4d": 76, "Ga 4p": 11, "Sn 5p": 8, "the rest": 4}, "states_at_the_fermi_level_per_eV_per_atom_of_its_element": {"Y 4d": 0.98, "Ga 4s": 0.01, "Ga 4p": 0.29, "Sn 5s": 0.008, "Sn 5p": 0.21}}, "structure": {"cell": {"a": 5.996, "b": 4.134, "c": 8.7, "beta": 107.64}, "sites": [["Y", "2e", 0.1977, 0.25, 0.4256], ["Y", "2e", 0.7186, 0.25, 0.9363], ["Ga", "2e", 0.1216, 0.25, 0.7923], ["Sn", "2e", 0.6268, 0.25, 0.2891]], "relaxed_in": "r²SCAN", "starting_structure": "a calculated one from the Open Quantum Materials Database"}, "ground_state": {"method": "r²SCAN", "program": "our DFT code", "energy_above_hull_meV_per_atom": 8, "magnetic_order": "none"}, "notes_on_the_results": {"notes": ["Within 1.5 eV of the Fermi level the density of states, per eV and atom and averaged over about 0.1 eV, is highest (1.04) at −1.05 eV. It stays above half of that from −2.43 to −0.83 eV, which reaches beyond those 1.5 eV. Within 1.5 eV of the Fermi level it is lowest (0.37) at −0.65 eV."]}, "run_times": {"this_property": ["Our DFT code, r²SCAN single point with density of states (8 atoms, 270 k-points, 1,536-point k-mesh for the density of states): 31 s on 16 vCPUs (AMD EPYC)."]}}